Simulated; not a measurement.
{"formula": "Ru2AlSb", "space_group": "Fm-3m", "property": "Mössbauer parameters", "of": {"nucleus": "121Sb"}, "method": {"name": "r²SCAN", "program": "dft", "known_error": "In our tests its isomer shifts missed 16 measured ones by 0.5 mm/s on average, and its quadrupole couplings missed 83 measured ones of various elements, three of them Sb's, by 10% in the median."}, "notes": ["The parameters are for atoms at rest. Velocities are for the γ ray of 37.13 keV.", "The isomer shift is against InSb, from the density at the nucleus by a straight line that is fitted to the measured shifts of 16 sites. In our tests that line put InSb itself at +0.47 mm/s, and not at zero. How well it ranks similar crystals hasn't been tested.", "The values leave out spin–orbit coupling."], "structure": {"cell": {"a": 6.196}, "sites": [["Ru", "8c", 0.25, 0.25, 0.25], ["Al", "4a", 0, 0, 0], ["Sb", "4b", 0.5, 0.5, 0.5]], "relaxed_in": "r²SCAN", "starting_structure": "a calculated one from the Alexandria database"}, "values": {"sites": {"Sb": {"isomer_shift_mm_per_s": 2.92, "quadrupole_coupling_mm_per_s": 0}}}, "ground_state": {"method": "r²SCAN", "program": "dft", "energy_above_hull_meV_per_atom": 100, "magnetic_order": "none"}, "notes_on_the_results": {"notes": ["By Löwdin's projections, Sb's valence shell holds 1.33 s and 3.04 p electrons. These counts move charge from anions to cations, so they compare only between sites with like neighbours, and to about 0.03 electron. In a few test crystals an s electron was worth about −19 mm/s of shift, and a p electron +1."]}, "run_times": {"this_property": ["r²SCAN single point with electric field gradients, 2 runs (4 atoms): 8 s (19×19×19 k-mesh) and 14 s (26×26×26 k-mesh) on 4 vCPUs (AMD EPYC).", "r²SCAN single point (4 atoms, 15×15×15 k-mesh): 6 s on 4 vCPUs (AMD EPYC).", "Together these used 1.9 vCPU-minutes."]}}